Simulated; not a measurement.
{"formula": "Rb(NH3)2S", "space_group": "C2/c", "property": "relaxed structure and formation energy", "method": {"name": "r²SCAN+rVV10", "program": "dft", "known_error": "On layered crystals in our tests, it missed measured formation enthalpies by 0.08 eV per atom and volumes by 1.9% on average. Its competing phases and elements may have used any of our builds. Put on one zero, their energies agreed within 0.13 meV per atom in nine of ten, but about one magnetic run in fifty ended in another state."}, "notes": ["A learned potential took the relaxation's first steps, and DFT finished it. No distortion of lower symmetry was looked for, except any that an order of spins or orbitals brings, so the crystal may be unstable against one.", "The hull is built from a list of measured and predicted phases of these elements, in the same method. Most of those were relaxed by a learned potential and then loosely by DFT, which in a few left the potential's cell as it was.", "The formation energy leaves out zero-point energy, which matters with so much hydrogen, and in our tests those of compounds rich in N–H bonds lay 0.06 to 0.19 eV per atom below their measured enthalpies.", "A label such as H1 counts that element's sites, in the structure's order.", "Our list of phases has no other structure of this formula, so none was compared."], "caution": "Some of these results are doubtful; see the notes after them.", "structure": {"cell": {"a": 6.18, "b": 19.02, "c": 4.956, "beta": 123.83}, "sites": [["Rb", "4e", 0, 0.0815, 0.25], ["N", "8f", 0.2068, 0.3223, 0.1615], ["H", "8f", 0.049, 0.2904, 0.073], ["H", "8f", 0.1319, 0.371, 0.0633], ["H", "8f", 0.2038, 0.1933, 0.9491], ["S", "4e", 0, 0.5148, 0.25]], "relaxed_in": "r²SCAN+rVV10", "before_relaxation": {"source": "a calculated one from the Alexandria database", "space_group": "C2/c", "cell": {"a": 6.431, "b": 19.244, "c": 5.102, "beta": 123.94}, "sites": [["Rb", "4e", 0, 0.0783, 0.25], ["N", "8f", 0.2152, 0.3266, 0.1684], ["H", "8f", 0.0623, 0.2956, 0.0935], ["H", "8f", 0.1431, 0.374, 0.0554], ["H", "8f", 0.1977, 0.1936, 0.9319], ["S", "4e", 0, 0.5161, 0.25]]}}, "values": {"formation_energy_eV_per_atom": -0.466, "energy_above_hull_meV_per_atom": 57, "cohesive_energy_eV_per_atom": 3.22, "band_gap_eV": 0.0, "states_at_fermi_level_per_eV_per_atom": 0.01, "unenhanced_sommerfeld_coefficient_mJ_per_K2_per_mol_of_atoms": 0.02, "density_g_per_cm3": 2.08, "volume_Å3_per_atom": 12.1, "magnetic_order": "none", "dimensions_of_bonding": 2, "is_polar": false, "nearest_neighbours_Å": {"N–H": 1.02, "H–S": 2.53, "Rb–N": 3.04}, "neighbours": {"Rb": "2 N at 3.04 Å and 4 S (2 at 3.24 and 2 at 3.34 Å)", "N": "3 H (2 at 1.02 and 1 at 1.03 Å) and 1 Rb at 3.04 Å", "H1": "1 N at 1.02 Å, facing 1 N at 2.63 Å (N–H···N 110°)", "H2": "1 N at 1.03 Å, facing 1 S at 2.53 Å (N–H···S 166°)", "H3": "1 N at 1.02 Å, facing 1 N at 2.58 Å (N–H···N 120°)", "S": "2 H at 2.53 Å (bonded to other atoms), 2 S at 2.54 Å (S–S–S 154°) and 4 Rb (2 at 3.24 and 2 at 3.34 Å)"}, "shortest_distances_of_other_pairs_Å": {"Rb–Rb": 3.97}, "lowest_mixture_of_other_formulas": [{"formula": "NH3", "space_group": "P2_13", "share_of_atoms": 0.667, "formation_energy_eV_per_atom": -0.365, "structure_is_from": "the Materials Project"}, {"formula": "RbSH", "space_group": "I4/m", "share_of_atoms": 0.3, "formation_energy_eV_per_atom": -0.928, "structure_is_by_analogy": true}, {"formula": "N2", "space_group": "P4_2/mnm", "share_of_atoms": 0.033, "formation_energy_eV_per_atom": -0.047, "structure_is_from": "the Materials Project"}], "energy_above_that_mixture_meV_per_atom": 57}, "notes_on_the_results": {"notes": ["The states at the Fermi level are averaged over about 0.1 eV. The mesh of k-points doesn't resolve so few, so they and the Sommerfeld coefficient are only rough.", "The strongest bonds, judged by their lengths, form layers, and the shortest contact between those is H–H at 2.21 Å. Between atoms other than H it is N–N at 3.37 Å.", "The formation energy is relative to bcc Rb, N₂ molecules, H₂ molecules and orthorhombic S₈.", "No moments survive from a start with parallel spins.", "Any gap is under 0.05 eV, as the valence and conduction bands touch or nearly do.", "Its bands, in r²SCAN+rVV10, touch or overlap only slightly, and that functional can close a real gap."]}, "run_times": {"relaxation_and_ground_state": ["The learned potential PET-MAD, first guess at the structure, which DFT may not use (20 atoms): 22 s on 4 vCPUs (AMD EPYC).", "r²SCAN+rVV10 single point (20 atoms, 40 k-points, spin-polarised): 4 s on 16 vCPUs (Intel Xeon).", "r²SCAN+rVV10 relaxation, 3 runs (20 atoms): from 13 s (40 k-points, 12 steps) to 28 s (360 k-points, 5 steps) on 16 vCPUs (Intel Xeon), summing to 56 s.", "r²SCAN+rVV10 single point with band energies, 3 runs (20 atoms, 189 k-points): from 14 s (bands at 34 k-points) to 15 s (bands at 37 k-points) on 16 vCPUs (Intel Xeon), summing to 44 s.", "Together these used 29 vCPU-minutes."]}}